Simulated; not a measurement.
{"title": "On amorphous AlOF, one Al atom takes 2 CO", "sort": "ligand addition", "process": "A model of a step in thermal atomic layer etching. Materials and reagents are varied systematically, so this pair needn't be a known or workable etch.", "surface": "amorphous AlOF. The reacting atom is one of the top Al atoms, chosen for its bonds to F. As prepared it has 4 F and 2 O as neighbours, of which 1 F is terminal. But the starting surface here is a rebuilt form that a search found, 0.21 eV below the prepared one in r²SCAN+rVV10, in which the Al atom has 4 F and 2 O as neighbours. An O and an F have also traded sites about 5 Å from that atom, which gives 0.05 eV of that gain.", "notation": "Each energy is that of its equation's right side less the left, so it's negative where energy is released. What isn't in square brackets is a gas.", "series": [{"series": "On fluorides and fluorinated surfaces, a metal atom takes 2 CO", "what_changes": "the surface", "here": "amorphous AlOF"}, {"series": "On amorphous AlOF, one Al atom takes 2 of a neutral base", "what_changes": "the ligand", "here": "CO"}, {"series": "On amorphous AlOF, one Al atom takes one CO after another", "what_changes": "their number", "here": 2}], "method": {"slab": "The slab is the lowest of 16 melts that were quenched within about 25 ps by the learned potential PET-MAD with D3(BJ). Both its sides were relaxed in r²SCAN+rVV10 before its lowest atoms were held. For this record DFT relaxed all but the 50 held atoms of the slab's 108 (Al₃₆O₃₆F₃₆), in a periodic cell of 11.80 by 11.80 Å at 90° (1.39 nm²) that is 30 Å high.", "dft": "Plane-wave PAW DFT in our DFT code, with a cutoff of 570 eV (around which the plane waves fade out), the Γ point alone, Gaussian smearing of 0.02 eV and a dipole correction. Each gas is one molecule in a box, at the same cutoff. Structures were converged on r²SCAN+rVV10's own forces, to 0.03 eV/Å unless a doubt says otherwise, by our optimiser, in which a learned potential only chooses the next point. Each energy is then a single point with a search for lower electronic states, magnetic ones included. The values in HSE06-D3(BJ), rev-vdW-DF2, RPBE and ωB97M-V are such single points on r²SCAN+rVV10's structures, and not those methods' own minima or saddles. RPBE has no dispersion term, so can put a state that dispersion binds, as it does a large adsorbed molecule, far too high.", "search": "Each changed surface was searched with the potential PET-MAD-S 1.6, learned from r²SCAN without spin, with D3(BJ) added, in 432 to 672 relaxations from random starts, short hot dynamics, ligands placed anew and hops of anions. Only forms in which every ligand is whole and bonded to the reacting atom, and no other metal atom has moved by over 1.6 Å, were counted. Those counts include a deeper search, from new starts and with more moves of anions, for the starting surface, the surface with 1 CO on its Al atom, the surface with 2 CO on its Al atom and the surface without its Al atom and 3 F. The prepared surface stays the start unless DFT puts another form over 0.1 eV lower. A further search began from a form of the state before that DFT had relaxed. The vacancy was also searched without the limit on moves. More starts were then made from these states' forms and their relatives' (with other ligands, or more or fewer, on this slab or a like one), and most were first relaxed and ranked with a second learned potential. Such a start led DFT to the given form of [the starting surface], [the surface with 1 CO on its Al atom], [the surface with 2 CO on its Al atom], [the surface without its Al atom and 3 F] and [the surface without its Al atom and 3 F, with its other metal atoms free to change sites]. This record's counts and times leave out that ranking, and the starts that weren't kept. Molecules' shapes and spins were searched with the learned potential OrbMol-v2. DFT relaxed the lowest one or few of each, and its own lowest is given. A lower form may exist."}, "known_errors": ["This sort of step hasn't been checked against measurements on surfaces.", "A search with twice the effort and another seed led DFT to a form of one of the changed surfaces over 0.1 eV lower in 11 of 46 repeated cases (by up to 1.33 eV). Those repeats were made without any deeper search. On halides, slabs with 1.5 to 2.1 times the atoms changed 12 cases' energies by 0.076 eV on average (2.1% of their mean size), and by at most 0.22. VASP, on the same structures and where it found the same total moments, changed 26 cases' energies by 0.035 eV on average (1.3% of their mean size), and by at most 0.18. A finer k-mesh changed 24 cases' energies by 0.007 eV on average (0.2% of their mean size), and by at most 0.08.", "With two or more ligands on the atom, one search alone can miss a far lower form. ", "Molecules and crystals passed our check of the changes between like cases, against measured or tabulated enthalpies, which include the vibrations that these energies lack. r²SCAN+rVV10's mean errors, with their shares of the enthalpies' mean size, were 0.17 eV (5%) for 19 sublimations of halides, 0.10 eV (9%) for 13 gaseous dimers and adducts, 0.31 eV (33%) for 9 gas reactions that each exchange two to four F for Cl (half of it from InF₃ alone) and 0.33 eV (35%) for 4 reactions that form gaseous acetylacetonates. In the first two groups its values mostly lie above the enthalpies. On r²SCAN+rVV10's structures the four shares were 4, 8, 50 and 52% in HSE06-D3(BJ); 11, 10, 39 and 46% in rev-vdW-DF2; 43, 42, 41 and 53% in RPBE; 4, 5, 35 and 24% in ωB97M-V.", "Energies are electronic ones, extrapolated to no smearing, with no zero-point, thermal or entropy terms and no spin–orbit coupling. They hold for this slab and coverage, and the slab's size wasn't varied for this case.", "These are differences between minima. No barrier was calculated, nor any decomposition of the ligands, and each gas is the one written molecule, though some would condense or form larger ones."], "doubts": ["An amorphous surface has many unlike sites, and this is one site of one small model."], "values": [{"quantity": "energy to take up the last ligand", "definition": "[the surface with 1 CO on its Al atom] + CO → [the surface with 2 CO on its Al atom]", "eV": {"r²SCAN+rVV10": 0.59, "HSE06-D3(BJ)": 0.71, "rev-vdW-DF2": 0.62, "RPBE": 0.96, "ωB97M-V": 0.88}, "agreement": "The 4 methods with dispersion agree on the sign, and span 0.29 eV, or 49% of r²SCAN+rVV10's value. RPBE, without dispersion, has the same sign as r²SCAN+rVV10."}, {"quantity": "energy for the atom to leave with its ligands", "definition": "[the surface with 2 CO on its Al atom] → [the surface without its Al atom and 3 F] + AlF₃(CO)₂", "eV": {"r²SCAN+rVV10": 4.01, "HSE06-D3(BJ)": 3.55, "rev-vdW-DF2": 3.13, "RPBE": 0.79, "ωB97M-V": 3.69}, "agreement": "The 4 methods with dispersion agree on the sign, and span 0.88 eV, or 22% of r²SCAN+rVV10's value. RPBE, without dispersion, has the same sign as r²SCAN+rVV10."}, {"quantity": "energy for the atom to leave as its plain halide", "definition": "[the starting surface] → [the surface without its Al atom and 3 F] + AlF₃", "eV": {"r²SCAN+rVV10": 5.57, "HSE06-D3(BJ)": 5.24, "rev-vdW-DF2": 4.59, "RPBE": 2.79, "ωB97M-V": 5.41}, "agreement": "The 4 methods with dispersion agree on the sign, and span 0.98 eV, or 18% of r²SCAN+rVV10's value. RPBE, without dispersion, has the same sign as r²SCAN+rVV10."}, {"quantity": "energy of the whole removal from this site", "definition": "[the starting surface] + 2 CO → [the surface without its Al atom and 3 F] + AlF₃(CO)₂", "eV": {"r²SCAN+rVV10": 4.4, "HSE06-D3(BJ)": 4.17, "rev-vdW-DF2": 3.6, "RPBE": 2.08, "ωB97M-V": 4.44}, "agreement": "The 4 methods with dispersion agree on the sign, and span 0.84 eV, or 19% of r²SCAN+rVV10's value. RPBE, without dispersion, has the same sign as r²SCAN+rVV10."}, {"quantity": "energy of the vacancy's healing", "definition": "[the surface without its Al atom and 3 F] → [the surface without its Al atom and 3 F, with its other metal atoms free to change sites]", "eV": {"HSE06-D3(BJ)": -0.72, "rev-vdW-DF2": -0.57, "RPBE": -0.14, "ωB97M-V": -0.73}}], "notes": ["In the search for the surface with 1 CO on its Al atom, the learned potential met a form 0.49 eV below the given one, in which a ligand was no longer bonded to the reacting atom, and which DFT didn't calculate. That form was passed over, so the state may be metastable.", "With 1 CO, 1 of the surface's own F has gone to a new site, and that state's energy includes this, on which the methods can differ much.", "In the search for the surface with 2 CO on its Al atom, the learned potential met a form 1.07 eV below the given one, in which a ligand was no longer bonded to the reacting atom, and which DFT didn't calculate (DFT met a form 0.65 eV lower in which a ligand was no longer bonded to the reacting atom). That form was passed over, so the state may be metastable.", "With 2 CO, 1 of the surface's own O has changed site. That state's energy includes this, on which the methods can differ much.", "Around the vacancy, 1 of the surface's own O has changed site. That state's energy includes this, on which the methods can differ much.", "In r²SCAN+rVV10 the last CO's uptake costs energy. Only forms that hold it on this Al atom were counted, so that state may be a forced one, whose energy includes the cost of opening the site, or a lower form was missed. The bonds that tie the atom to the surface fall from 5 to 4.", "The energies of leaving and removal are to the vacancy at the atom's own site. Adding the energy of healing gives them once its neighbours have moved."], "states": {"about": "All of these are r²SCAN+rVV10's, unless a key names another method. An atom's number is its place in the cell, and a bonded neighbour is any atom within about 1.3 times the sum of the covalent radii. A slab's gap and edges are those of the whole thin slab at its k-points, surface states and underside included, so they aren't the material's own. Where a molecule has no bound empty level, its LUMO is a state of its box. The dipole is the whole cell's, and is positive where its positive end is on top. Numbers differ from state to state. Positions are those of the reacting atom, its ligands and their bonded neighbours, or of the atoms around a vacancy, with the vacuum along +z.", "each": [{"state": "the starting surface", "formula": "Al₃₆O₃₆F₃₆", "other_starts_relaxed_by_dft_lie_higher_by_eV": [0.05, 0.17, 0.21], "bonded_neighbours_Å": {"Al1": "F51 1.67, F59 1.93, F38 1.97, F57 2.10, O92 1.83, O83 1.92"}, "bonds_that_tie_it_to_the_surface_Å": {"Al1": [1.83, 1.92, 1.93, 1.97, 2.1]}, "bader_charges_e": {"Al1": 2.63}, "gap_eV": {"r²SCAN+rVV10": 4.72, "HSE06-D3(BJ)": 5.81}, "band_edges_from_the_vacuum_eV": {"r²SCAN+rVV10": {"highest_filled": -8.17, "lowest_empty": -3.46}, "HSE06-D3(BJ)": {"highest_filled": -9.03, "lowest_empty": -3.23}}, "dipole_e_Å": -0.18, "positions_Å": "Al1 8.30 4.44 13.32; F38 10.25 4.76 13.24; F51 8.59 3.05 14.20; F57 8.59 6.01 14.68; F59 6.50 4.71 13.95; O83 7.48 3.70 11.75; O92 8.21 5.95 12.31"}, {"state": "the surface with 1 CO on its Al atom", "formula": "Al₃₆CO₃₇F₃₆", "other_starts_relaxed_by_dft_lie_higher_by_eV": [0.2, 0.25, 1.25], "bonded_neighbours_Å": {"Al1": "F51 1.75, F38 1.98, F59 2.04, O83 1.84, O92 1.84, C109 2.20"}, "bonds_that_tie_it_to_the_surface_Å": {"Al1": [1.75, 1.84, 1.84, 1.98, 2.04]}, "ligands'_bonds_to_metal_atoms_Å": ["CO: C109–Al1 2.20"], "rise_from_its_starting_place_Å": -0.1, "bader_charges_e": {"Al1": 2.62, "C109": 1.14, "sum over the ligands": 0.01}, "gap_eV": {"r²SCAN+rVV10": 4.47, "HSE06-D3(BJ)": 5.77}, "dipole_e_Å": 0.14}, {"state": "the surface with 2 CO on its Al atom", "formula": "Al₃₆C₂O₃₈F₃₆", "other_starts_relaxed_by_dft_lie_higher_by_eV": [0.47, 0.47, 0.95], "bonded_neighbours_Å": {"Al1": "O92 1.77, O83 1.83, F59 1.91, F38 2.01, C111 2.18, C109 2.20"}, "bonds_that_tie_it_to_the_surface_Å": {"Al1": [1.77, 1.83, 1.91, 2.01]}, "ligands'_bonds_to_metal_atoms_Å": ["CO: C109–Al1 2.20", "CO: C111–Al1 2.18"], "rise_from_its_starting_place_Å": -0.08, "bader_charges_e": {"Al1": 2.6, "C109": 1.12, "C111": 1.09, "sum over the ligands": -0.08}, "gap_eV": {"r²SCAN+rVV10": 2.92, "HSE06-D3(BJ)": 4.25}, "band_edges_from_the_vacuum_eV": {"r²SCAN+rVV10": {"highest_filled": -8.07, "lowest_empty": -5.16}, "HSE06-D3(BJ)": {"highest_filled": -8.93, "lowest_empty": -4.69}}, "dipole_e_Å": -0.11, "positions_Å": "Al1 8.27 4.40 13.24; F38 10.24 4.81 13.28; F59 6.49 4.61 13.91; O83 7.51 3.66 11.75; O92 8.19 5.96 12.40; C109 8.48 4.61 15.42; O110 8.49 4.62 16.54; C111 9.42 2.70 13.97; O112 10.29 2.26 14.54"}, {"state": "CO", "formula": "CO", "bader_charges_e": {"C1": 1.21}}, {"state": "the surface without its Al atom and 3 F", "formula": "Al₃₅O₃₆F₃₃", "other_starts_relaxed_by_dft_lie_higher_by_eV": [0.07, 0.2, 0.29, 0.48], "bonded_neighbours_Å": {"F53": "Al2 1.87, Al7 2.02, Al22 2.11", "F55": "Al20 1.65", "O79": "Al6 1.68, Al22 1.73", "F37": "Al30 1.81, Al2 2.04", "Al22": "O79 1.73, O78 1.76, O81 1.82, O70 1.88, F53 2.11", "Al2": "O77 1.79, O100 1.83, O98 1.85, F53 1.87, F37 2.04", "Al30": "O94 1.76, O83 1.76, F37 1.81, F41 1.97, F54 2.11", "Al7": "O77 1.74, O97 1.76, O70 1.77, O83 1.82, F53 2.02"}, "gap_eV": {"r²SCAN+rVV10": 4.29, "HSE06-D3(BJ)": 5.41}, "dipole_e_Å": -0.19, "positions_Å": "Al2 20.20 7.27 13.61; Al7 21.09 7.03 10.95; Al22 18.78 5.18 10.91; Al30 23.31 5.81 12.74; F37 21.96 6.26 13.87; F53 20.14 5.91 12.34; F55 18.23 4.63 14.16; O79 19.24 3.65 11.57"}, {"state": "AlF₃(CO)₂", "formula": "AlC₂O₂F₃", "bonded_neighbours_Å": {"Al1": "F3 1.66, F2 1.66, F4 1.66, C5 2.25, C7 2.25"}, "bader_charges_e": {"Al1": 2.6, "F2": -0.87, "F3": -0.87, "F4": -0.87, "C5": 1.16, "C7": 1.16}, "homo_lumo_gap_eV": {"r²SCAN+rVV10": 6.07, "HSE06-D3(BJ)": 7.7}, "positions_Å": "Al1 7.78 8.51 9.01; F2 6.64 7.48 8.38; F3 7.34 9.64 10.14; F4 9.36 8.41 8.51; C5 7.35 9.98 7.37; O6 7.14 10.72 6.55; C7 8.21 7.03 10.64; O8 8.42 6.29 11.46"}, {"state": "AlF₃", "formula": "AlF₃", "bonded_neighbours_Å": {"Al1": "F4 1.63, F3 1.63, F2 1.63"}, "bader_charges_e": {"Al1": 2.6, "F4": -0.87}}, {"state": "the surface without its Al atom and 3 F, with its other metal atoms free to change sites", "formula": "Al₃₅O₃₆F₃₃", "other_starts_relaxed_by_dft_lie_higher_by_eV": [0.17, 0.2, 0.35, 0.63, 0.95, 1.04], "bonded_neighbours_Å": {"Al34": "F50 1.65, O79 1.75, O88 1.78, O98 1.83", "F50": "Al34 1.65", "O88": "Al34 1.78, Al7 1.92, Al2 2.00, Al22 2.03", "O79": "Al34 1.75, Al6 1.76, Al22 1.91", "Al2": "O77 1.76, O98 1.86, O88 2.00, F54 1.80, F37 1.88", "F37": "Al30 1.85, Al2 1.88", "Al20": "F40 1.66, O81 1.78, O86 1.79, O98 1.84", "Al30": "O83 1.74, O94 1.74, F37 1.85, F41 1.93, F55 2.10"}, "gap_eV": {"r²SCAN+rVV10": 4.68, "HSE06-D3(BJ)": 5.76}, "dipole_e_Å": -0.18}]}, "run_times": ["r²SCAN+rVV10 relaxation in our DFT code, with the learned potential PET-MAD choosing the steps, 25 runs (104 to 112 atoms): 40 to 311 s each on 16 vCPUs (AMD EPYC, AMD EPYC 9755, Intel Xeon, Intel Xeon 6975P-C).", "r²SCAN+rVV10 single point in our DFT code, with a search for lower electronic states, 25 runs (104 to 112 atoms): 45 to 262 s each on 16 vCPUs (AMD EPYC, AMD EPYC 9755, AMD EPYC 9R45, Intel Xeon).", "search for low forms with the learned potential PET-MAD and D3(BJ), 12 runs (104 to 112 atoms): 740 to 4,035 s each on 16 vCPUs (AMD EPYC, Intel Xeon).", "search for low forms with the learned potential PET-MAD and D3(BJ) (108 atoms): 3,454 s on 32 vCPUs (AMD EPYC).", "rev-vdW-DF2 single point in our DFT code, with a search for lower electronic states, 5 runs (104 to 112 atoms): 74 to 92 s each on 16 vCPUs (AMD EPYC 9755).", "RPBE single point in our DFT code, with a search for lower electronic states, 5 runs (104 to 112 atoms): 40 to 60 s each on 16 vCPUs (AMD EPYC 9755).", "HSE06-D3(BJ) single point in our DFT code, with a search for lower electronic states, 5 runs (104 to 112 atoms): 12 to 19 s each on one H100.", "ωB97M-V single point in our DFT code, with a search for lower electronic states, 5 runs (104 to 112 atoms): 28 to 35 s each on one H100.", "search for a molecule's low forms with the learned potential OrbMol-v2, 3 runs (3 to 8 atoms): 7 to 28 s each on 8 vCPUs (AMD EPYC, Intel Xeon).", "r²SCAN+rVV10 relaxation of a molecule in our DFT code, with the learned potential OrbMol-v2 choosing the steps, 3 runs (2 to 8 atoms): 11 to 94 s each on 16 vCPUs (AMD EPYC, Intel Xeon).", "r²SCAN+rVV10 single point of a molecule in our DFT code, with a search for lower electronic states, 3 runs (2 to 8 atoms): 29 to 48 s each on 8 vCPUs (AMD EPYC).", "rev-vdW-DF2 single point of a molecule in our DFT code, with a search for lower electronic states, 3 runs (2 to 8 atoms): 18 to 24 s each on 8 vCPUs (AMD EPYC).", "RPBE single point of a molecule in our DFT code, with a search for lower electronic states, 3 runs (2 to 8 atoms): 10 to 14 s each on 8 vCPUs (AMD EPYC).", "HSE06-D3(BJ) single point of a molecule in our DFT code, with a search for lower electronic states, 2 runs (2 to 4 atoms): 18 to 20 s each on 8 vCPUs (AMD EPYC).", "ωB97M-V single point of a molecule in our DFT code, with a search for lower electronic states, 2 runs (2 to 4 atoms): 63 to 92 s each on 8 vCPUs (AMD EPYC).", "HSE06-D3(BJ) single point of a molecule in our DFT code, with a search for lower electronic states (8 atoms): 8 s on one H200.", "ωB97M-V single point of a molecule in our DFT code, with a search for lower electronic states (8 atoms): 12 s on one H200."]}